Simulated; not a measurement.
{"formula": "C12H18N2O2", "space_group": "P2_1/c", "property": "band gap", "method": {"name": "HSE06, without phonons or spin–orbit coupling, but for the values that name the coupling", "program": "dft", "known_error": "In our tests on crystals of molecules or rare-gas atoms, HSE06's gap was 2 to 4.6 eV narrower than our G₀W₀'s and 3.8 narrower than one measured band gap, though 0.3 above one edge of absorption."}, "notes": ["HSE06's band edges were sought on its k-mesh, at points where the ground state's bands lie at or near their edges, and where its own levels pointed to a narrower gap. So a place that symmetry doesn't fix is usually taken from those bands, and is only rough.", "Coordinates of k are in the reciprocal axes of the conventional cell."], "structure": {"cell": {"a": 5.985, "b": 7.767, "c": 10.988, "beta": 98.46}, "sites": [["C", "4e", 0.0317, 0.1665, 0.4433], ["C", "4e", 0.0972, 0.6505, 0.9489], ["C", "4e", 0.2294, 0.0248, 0.2903], ["C", "4e", 0.2322, 0.2103, 0.9773], ["C", "4e", 0.364, 0.1861, 0.8702], ["C", "4e", 0.4346, 0.1406, 0.3229], ["H", "4e", 0.0851, 0.7257, 0.1315], ["H", "4e", 0.1108, 0.0805, 0.2152], ["H", "4e", 0.1678, 0.0869, 0.0043], ["H", "4e", 0.2584, 0.1168, 0.7958], ["H", "4e", 0.2774, 0.6035, 0.7643], ["H", "4e", 0.3441, 0.2361, 0.5563], ["H", "4e", 0.4474, 0.5765, 0.1055], ["H", "4e", 0.5111, 0.1053, 0.9005], ["H", "4e", 0.4793, 0.6552, 0.2576], ["O", "4e", 0.1807, 0.7181, 0.4111], ["N", "4e", 0.1096, 0.005, 0.3964]], "relaxed_in": "r²SCAN+rVV10", "starting_structure": "a measured one from the Crystallography Open Database"}, "values": {"band_gap_eV": 6.12, "gap_type": "indirect", "valence_top_at": "zone-boundary point k = (0.5, 0, 0)", "conduction_bottom_at": "near k = (0, 0.27, 0)", "least_direct_gap_eV": 6.18, "least_direct_gap_at": "Γ", "band_gap_with_spin_orbit_eV": 6.12}, "ground_state": {"method": "r²SCAN+rVV10", "program": "dft", "energy_above_hull_meV_per_atom": 110, "band_gap_eV": 5.04, "magnetic_order": "none"}, "notes_on_the_results": {"notes": ["Spin–orbit coupling doesn't change the gap in r²SCAN on this structure, and so is taken not to change HSE06's."]}, "run_times": {"this_property": ["HSE06 single point with band energies (68 atoms, 18 k-points, bands at 7 k-points): 31 s on 16 vCPUs (AMD EPYC).", "r²SCAN single point, 2 runs (68 atoms): 11 s (24 k-points) and 18 s (90 k-points) on 16 vCPUs (AMD EPYC).", "r²SCAN single point with band energies, 2 runs (68 atoms, 24 k-points): 14 s (bands at 19 k-points) and 18 s (bands at 76 k-points) on 16 vCPUs (AMD EPYC).", "r²SCAN+SOC single point with band energies (68 atoms, 24 k-points, with a search for the band edges over many further k-points): 22 s on 16 vCPUs (AMD EPYC).", "Together these used 30 vCPU-minutes.", "Of these, the runs added for a study of the band edges with spin–orbit coupling (methods run: r²SCAN, r²SCAN+SOC) used 22 vCPU-minutes.", "A calculation may also rest on runs that weren't added for it."]}}